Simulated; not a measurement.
{"series": "Sn in place of Ga at the dislocations of GaN", "what_changes": "the dislocation", "about": "These values are gathered from the members' own records, and the series may have further members that aren't given here. A pair of members is compared in the methods that have both. The methods disagree on it if two put it in opposite orders, each by more than any stated margin, and it's otherwise too close to tell if one is within that margin. Signs are counted likewise. A percentage is null where the mean size is within the margin. Agreement between methods doesn't show that they're right.", "quantities": [{"quantity": "the binding energy at the best place found, with the Fermi level at mid-gap unless a note says otherwise, in eV (positive for attraction)", "methods_and_checks": ["Plane-wave PAW DFT, on periodic arrays of dislocations 1 to 4 nm apart. r²SCAN relaxed the structures, and the other methods are single points. This kind of calculation missed its small check against measurements. In Si, r²SCAN binds neutral O 44% and neutral B 90% more strongly than measured, and neutral Au 53% more weakly, though measurements average over sites. A weaker check of sites, mostly against images of nitride alloys, passed with 9 of 10: in eight cases in GaN, AlN and diamond (four from one experiment) r²SCAN puts the solute on the observed side of the core, as its size alone would, and in GaN it picks the dislocation that gathers more Al, but not the one that gathers more Mg. Binding energies in other hosts, and the charge levels, are unchecked."], "members": [{"member": "perfect basal screw dislocation (shuffle set)", "note": "Its charge is +1 at the core and +1 in the perfect crystal.", "r²SCAN": 0.55, "HSE06": 0.53, "dielectric-dependent r²SCAN hybrid": 0.55}, {"member": "threading edge (a-type) dislocation (5/7 ring)", "note": "Its charge is +1 at the core and +1 in the perfect crystal. Its Fermi level is 51% of the way up the gap.", "r²SCAN": 0.6, "HSE06": 0.56, "dielectric-dependent r²SCAN hybrid": 0.61}, {"member": "threading edge (a-type) dislocation (8 ring)", "note": "Its charge is +1 at the core and +1 in the perfect crystal. Its record lists doubts.", "r²SCAN": 1.22, "HSE06": 1.16, "dielectric-dependent r²SCAN hybrid": 1.2}, {"member": "threading screw (c-type) dislocation", "note": "Its charge is +1 at the core and +1 in the perfect crystal.", "r²SCAN": 0.6, "HSE06": 0.5, "dielectric-dependent r²SCAN hybrid": 0.5}, {"member": "threading mixed (a+c) dislocation", "note": "Its charge is +1 at the core and +1 in the perfect crystal. Its record lists doubts.", "r²SCAN": 0.93, "HSE06": 0.9, "dielectric-dependent r²SCAN hybrid": 0.93}], "agreement": {"margin": 0.03, "all methods": {"on_each_member's_sign": {"agree": 5, "disagree": 0}, "on_each_pair's_order": {"agree": 7, "disagree": 1, "too_close_to_tell": 2}}, "HSE06 against r²SCAN": {"on_each_member's_sign": {"agree": 5, "disagree": 0}, "on_each_pair's_order": {"agree": 7, "disagree": 0, "too_close_to_tell": 3}, "mean_difference": -0.05, "mean_absolute_difference_as_percent_of_the_mean_size": 6.4, "mean_absolute_difference_in_changes_between_members_as_percent_of_their_mean_size": 11.4}, "dielectric-dependent r²SCAN hybrid against r²SCAN": {"on_each_member's_sign": {"agree": 5, "disagree": 0}, "on_each_pair's_order": {"agree": 8, "disagree": 1, "too_close_to_tell": 1}, "mean_difference": -0.022, "mean_absolute_difference_as_percent_of_the_mean_size": 3.3, "mean_absolute_difference_in_changes_between_members_as_percent_of_their_mean_size": 14.4}}}]}